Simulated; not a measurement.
{"formula": "Rb2Mo3As3", "space_group": "P-6m2", "property": "relaxed structure and formation energy", "method": {"name": "r²SCAN+rVV10", "program": "dft", "known_error": "On compounds with a large volume per atom in our tests, it missed measured formation enthalpies by 0.06 eV per atom and volumes by 1.7% on average. Its competing phases and elements may have used any of our builds. Put on one zero, their energies agreed within 0.13 meV per atom in nine of ten, but about one magnetic run in fifty ended in another state."}, "notes": ["A learned potential took the relaxation's first steps, and DFT finished it. No distortion of lower symmetry was looked for, except any that an order of spins or orbitals brings, so the crystal may be unstable against one.", "The hull is built from a list of measured and predicted phases of these elements, in the same method. Most of those were relaxed by a learned potential and then loosely by DFT, which in a few left the potential's cell as it was.", "In our tests the cohesive energies of 22 transition metals missed by 0.4 eV per atom on average, and a compound carries its elements' errors in proportion.", "The states at the Fermi level are averaged over about 0.1 eV.", "A label such as Rb1 counts that element's sites, in the structure's order.", "The formation energy is relative to bcc Rb, bcc Mo and grey As.", "Our list of phases has no other structure of this formula, so none was compared."], "structure": {"cell": {"a": 10.403, "c": 4.432}, "sites": [["Rb", "1a", 0, 0, 0], ["Rb", "3k", 0.2053, 0.7947, 0.5], ["Mo", "3j", 0.7577, 0.2423, 0], ["Mo", "3k", 0.5804, 0.4196, 0.5], ["As", "3j", 0.4988, 0.5012, 0], ["As", "3k", 0.8362, 0.1638, 0.5]], "relaxed_in": "r²SCAN+rVV10", "before_relaxation": {"source": "a calculated one from the Open Quantum Materials Database", "space_group": "P-6m2", "cell": {"a": 10.506, "c": 4.475}, "sites": [["Rb", "1a", 0, 0, 0], ["Rb", "3k", 0.2036, 0.7964, 0.5], ["Mo", "3j", 0.7571, 0.2429, 0], ["Mo", "3k", 0.5798, 0.4202, 0.5], ["As", "3j", 0.4993, 0.5007, 0], ["As", "3k", 0.8352, 0.1648, 0.5]]}}, "values": {"formation_energy_eV_per_atom": -0.414, "energy_above_hull_meV_per_atom": 0, "cohesive_energy_eV_per_atom": 4.02, "band_gap_eV": 0.0, "states_at_fermi_level_per_eV_per_atom": 0.35, "unenhanced_sommerfeld_coefficient_mJ_per_K2_per_mol_of_atoms": 0.82, "density_g_per_cm3": 5.46, "volume_Å3_per_atom": 25.96, "magnetic_order": "none", "dimensions_of_bonding": 3, "is_polar": false, "nearest_neighbours_Å": {"Mo–As": 2.62, "Rb–As": 3.39}, "neighbours": {"Rb1": "6 As at 3.69 Å [RbAs₆ trigonal prism]", "Rb2": "6 As (2 at 3.39 and 4 at 3.50 Å) [distorted RbAs₆ trigonal prism]", "Mo1": "4 As (2 at 2.62 and 2 at 2.63 Å) and 6 Mo (4 at 2.73 and 2 at 2.84 Å)", "Mo2": "4 As (2 at 2.65 and 2 at 2.66 Å) and 6 Mo (2 at 2.69 and 4 at 2.73 Å)", "As1": "4 Mo (2 at 2.62 and 2 at 2.66 Å) and 4 Rb at 3.50 Å", "As2": "4 Mo (2 at 2.63 and 2 at 2.65 Å) and 4 Rb (2 at 3.39 and 2 at 3.69 Å)"}, "shortest_distances_of_other_pairs_Å": {"Rb–Mo": 3.86, "Rb–Rb": 4.0}, "lowest_mixture_of_other_formulas": [{"formula": "Mo5As4", "space_group": "I4/m", "share_of_atoms": 0.469, "formation_energy_eV_per_atom": -0.326, "structure_is_from": "the Materials Project"}, {"formula": "Rb6MoAs4", "space_group": "P6_3mc", "share_of_atoms": 0.458, "formation_energy_eV_per_atom": -0.542, "structure_is_from": "Alexandria"}, {"formula": "Mo", "share_of_atoms": 0.073}], "energy_above_that_mixture_meV_per_atom": -13}, "notes_on_the_results": {"notes": ["Through its 4 As, each Mo shares edges with 4 Mo, and corners with 4 Mo (Mo–As–Mo 61 to 115°). That count leaves out Rb.", "The relaxed crystal is itself among the listed phases, one from OQMD.", "No lower state came from starting with parallel or opposed spins."]}, "run_times": {"relaxation_and_ground_state": ["r²SCAN+rVV10 single point, 2 runs (16 atoms): 25 s (128 k-points, light settings) and 48 s (45 k-points, spin-polarised) on 4 vCPUs (AMD EPYC).", "r²SCAN+rVV10 single point, 9 runs: from 17 s (16 atoms, 128 k-points, spin-polarised, light settings) to 91 s (32 atoms, 64 k-points, spin-polarised, light settings) on 16 vCPUs (AMD EPYC), summing to 6.7 min.", "r²SCAN+rVV10 relaxation (16 atoms, 144 k-points, 6 steps): 28 s on 16 vCPUs (AMD EPYC).", "r²SCAN+rVV10 single point with band energies (16 atoms, 144 k-points, bands at 88 k-points): 34 s on 16 vCPUs (AMD EPYC).", "Together these used 2.1 vCPU-hours."]}}